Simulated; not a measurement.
{"formula": "ScRuPtIn", "space_group": "F-43m", "property": "Bader charges", "method": {"name": "r²SCAN, with Bader's analysis of the density", "program": "our DFT code", "known_error": "In our tests on over 100 crystals, our DFT code's and VASP's mean charges of an element differed by 0.01 e in the median, and by about 0.3 e at most, in perchlorates, where our DFT code's match a calculation with all the electrons."}, "notes": ["A Bader charge is not an oxidation state: in a salt it's usually smaller, and in an alloy it also counts how the atoms share the space.", "Our own script averages the atoms' charges, and gives any maximum of the density on a bond between two like atoms of a non-metal or metalloid to those atoms.", "Electrons between the atoms, as in an electride, count as an atom's unless the density has a maximum there.", "The values leave out spin–orbit coupling."], "values": {"mean_charges_e": {"Sc": 1.61, "Ru": -0.77, "Pt": -1.41, "In": 0.58}, "mean_basin_volumes_Å3": {"Sc": 9.7, "Ru": 19.4, "Pt": 22.4, "In": 15.2}}, "structure": {"cell": {"a": 6.441}, "sites": [["Sc", "4a", 0, 0, 0], ["Ru", "4c", 0.25, 0.25, 0.25], ["Pt", "4d", 0.75, 0.75, 0.75], ["In", "4b", 0.5, 0.5, 0.5]], "relaxed_in": "r²SCAN", "starting_structure": "a calculated one from the Alexandria database"}, "ground_state": {"method": "r²SCAN", "program": "our DFT code", "energy_above_hull_meV_per_atom": 17, "magnetic_order": "none"}, "run_times": {"this_property": ["Our DFT code, r²SCAN single point with Bader charges (4 atoms, 15×15×15 k-mesh): 16 s on 4 vCPUs (AMD EPYC)."]}}